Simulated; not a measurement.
{"formula": "Ba2MnV2O8(OH)", "space_group": "P2_1/m", "property": "magnetic ground state among collinear orders", "method": {"name": "r²SCAN+U (U = 1.7 eV on Mn and 1 eV on V)", "program": "dft", "known_error": "On oxides and halides with a U in our tests, it told rightly whether a magnet has a net moment or is an antiferromagnet in 158 of 184, missed measured ordered moments by 0.3 μB on average, and gave an order to 10 of 11 that really have none. Its competing phases and elements may have used one too. Put on one zero, their energies agreed within 0.13 meV per atom in nine of ten, but about one magnetic run in fifty ended in another state."}, "notes": ["The moments are spins alone, and a site's is that within a sphere whose radius is about 0.4 of its atom's shortest bond.", "A label such as V2 counts that element's sites, in the structure's order.", "In our tests on oxides, the gap in r²SCAN with a U missed measured ones by 0.5 eV on average, and was about as often too wide as too narrow."], "caution": "Some of these results are doubtful; see the notes after them.", "structure": {"cell": {"a": 7.884, "b": 6.213, "c": 9.057, "beta": 112.2}, "sites": [["Ba", "2e", 0.2661, 0.25, 0.7584], ["Ba", "2e", 0.6764, 0.25, 0.5895], ["Mn", "2a", 0, 0, 0], ["V", "2e", 0.0489, 0.25, 0.3311], ["V", "2e", 0.4487, 0.25, 0.1736], ["O", "2e", 0.2142, 0.25, 0.0504], ["O", "2e", 0.2686, 0.25, 0.4528], ["O", "2e", 0.5699, 0.25, 0.054], ["O", "2e", 0.8368, 0.25, 0.9389], ["O", "2e", 0.9273, 0.25, 0.4469], ["O", "4f", 0.0059, 0.0132, 0.2145], ["O", "4f", 0.4947, 0.5307, 0.7048], ["H", "2e", 0.7422, 0.25, 0.9877]], "relaxed_in": "r²SCAN+U (U = 1.7 eV on Mn and 1 eV on V)", "starting_structure": "a measured one from the Crystallography Open Database"}, "values": {"magnetic_order": "ferromagnetic", "kind_of_order_is_decided_in_this_method": false, "net_moment_μB_per_formula_unit": 4.0, "magnetisation_T": 0.23, "site_moments_μB": {"Mn": 3.35, "V2": 0.03, "O1": 0.08}, "list_of_orders": [{"order": "parallel spins", "energy_meV_per_magnetic_atom": 0}, {"order": "spins opposed in none of the Mn–Mn pairs at 3.11 Å, none at 7.88 Å and all at 9.06 Å", "energy_meV_per_magnetic_atom": 0.0}, {"order": "spins opposed in none of the Mn–Mn pairs at 3.11 Å, all at 7.88 Å and none at 9.06 Å", "energy_meV_per_magnetic_atom": 0.0}, {"order": "spins opposed in none of the Mn–Mn pairs at 3.11 Å, all at 7.88 Å and all at 9.06 Å", "energy_meV_per_magnetic_atom": 0.1}, {"order": "spins opposed in all of the Mn–Mn pairs at 3.11 Å, none at 7.88 Å and all at 9.06 Å", "energy_meV_per_magnetic_atom": 25}]}, "ground_state": {"method": "r²SCAN+U", "program": "dft", "energy_above_hull_meV_per_atom": 0}, "notes_on_the_results": {"notes": ["By their coarse meshes of k-points, the list's energies can be several meV off.", "The magnetic order is undecided, since the lowest states are too close to rank with confidence. One of them has opposed spins and no net moment, and the values are for another.", "This is the lowest state found from 12 collinear starts. The list's distances and energies, per Mn, are from rougher runs with fewer k-points, on the structure relaxed from parallel spins. With the full k-points, and relaxed only where that promised a gain, the best other state lies within 0.1 meV per Mn of it. The list leaves out further states, from +12.6 up.", "The electrons with a U may settle in several states, and this is the lowest that a search found in this cell."]}}